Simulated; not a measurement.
{"material": "amorphous Zr₈₁Ta₁₉ oxide", "family": "optical oxide films and glasses", "design": {"base": "Zr", "second": "Ta", "second_percent": 19, "third": null, "third_percent": 0, "fourth": null, "fourth_percent": 0}, "nominal_atomic_percent": {"O": 67.69, "Ta": 6.14, "Zr": 26.17}, "method": "One cell of this glass, which learned potentials quenched from the melt and DFT then relaxed. One cell's values scatter about the glass's. Springs kept the hot anions from pairing. So fast a quench leaves more disorder than a real glass has, and the composition may really crystallise or unmix. VASP then calculated the cells in r²SCAN+rVV10 at one k-point, without spin. A cell counts as relaxed if no force is over 0.15 eV/Å. A learned potential proposes how the ions follow a strain or a field, and directions in which it slides are pinned. That can leave one cell's modulus a fifth too high. The moduli are Voigt's averages, an upper bound. Neighbours are counted within 1.32 times the cation's usual distance to its three nearest anions, and their means are over the cations. The mean bond length averages each kind of bond's median. The formation energy is from the elements' crystals and molecules, whose runs had their own cutoff and k-meshes, with no correction. The electrons' responses are plain r²SCAN's. The spectrum is of independent electrons on a finer mesh, with the empty bands raised by HSE06's shift. Tauc's line is fitted where α is 30,000 to 200,000 per cm, and no gap is given where it ends well below the cells' lowest transitions. The index is at 633 nm, from ε∞ in a finite field, with that spectrum's dispersion.", "check_against_measurements": {"summary": "Against measurements on dense films and bulk glasses of oxides and oxynitrides, this method's mean error, and its root-mean-square error in a change, were: density 1% low and 5% (45 cases); Young's modulus 18% low and 21% (29 cases); index 1% high and 3% (34 cases); dielectric constant κ 3% low and 37% (76 cases); Tauc gap 13% low and 23% (31 cases, and 1 with no value). Over amorphous materials of all sorts, they were 1% high and 2% for 50 bond lengths, and 1% high and 13% for 53 coordination numbers. No formation energy or thermal conductivity was compared.", "properties": {"density": {"bar": "met", "least_change_taken_as_resolved": "12%"}, "Young's modulus": {"bar": "missed, with an error in a change of 21% (23% among films), against a bar of 11% and 64% for predicting no change", "least_change_taken_as_resolved": "26%"}, "refractive index": {"bar": "missed, with an error in a change of 4.1% among films, against a bar of 3.5% and 19% for predicting no change", "least_change_taken_as_resolved": "7%"}, "dielectric constant κ": {"bar": "missed, with an error in a change of 37% (45% among films), against a bar of 15% and 90% for predicting no change", "least_change_taken_as_resolved": "57%"}, "Tauc gap": {"bar": "missed, with an error in a change of 23%, against a bar of 9% and 39% for predicting no change", "least_change_taken_as_resolved": "26%"}, "mean bond length": {"bar": "missed, with an error in a change of 2.7% among films, against a bar of 2% and 22% for predicting no change", "least_change_taken_as_resolved": "4%"}, "mean coordination number": {"bar": "missed, with an error in a change of 13% (15% among films), against a bar of 10% and 69% for predicting no change", "least_change_taken_as_resolved": "17%"}}}, "known_limit": "In the comparison with measurements, five of nine films with much La or Zr had a calculated κ of 1.6 to 1.8 times the measured one, though two of LaLuO₃ had a third too little. So a rise in κ that comes from adding either may not be real.", "atoms_in_the_cell": {"O": 67, "Ta": 6, "Zr": 26}, "density_g_per_cm3": 6.245, "youngs_modulus_gpa": 125.067, "mean_coordination": 6.5, "mean_bond_length_angstrom": 2.11, "formation_energy_ev_per_atom": -3.538, "bulk_modulus_gpa": 132.079, "shear_modulus_gpa": 46.591, "failures": [], "structure_from_the_learned_potential": {"cubic_cell_side_angstrom": 10.655, "positions_angstrom": {"O": [[9.746, 3.089, 6.283], [0.941, 2.974, 9.812], [4.638, 8.199, 7.33], [8.369, 5.581, 10.204], [9.304, 8.057, 0.075], [0.984, 4.271, 7.73], [9.744, 8.87, 5.82], [0.485, 8.687, 3.821], [2.281, 10.431, 3.822], [6.569, 3.209, 5.773], [0.902, 7.895, 1.143], [3.041, 6.484, 0.084], [7.031, 0.053, 4.782], [0.829, 0.382, 9.282], [0.956, 10.397, 1.242], [5.662, 7.055, 3.158], [5.74, 4.997, 0.752], [8.509, 2.768, 3.952], [2.628, 6.126, 8.152], [7.59, 5.256, 7.935], [4.458, 0.148, 8.214], [10.075, 0.766, 4.102], [4.787, 1.242, 5.589], [7.596, 7.949, 8.685], [1.398, 1.723, 5.38], [4.795, 1.354, 2.908], [3.177, 0.79, 10.35], [6.136, 3.0, 8.85], [3.454, 5.269, 2.269], [10.267, 8.475, 8.322], [7.681, 3.121, 0.166], [9.522, 6.171, 6.68], [6.506, 5.833, 5.565], [4.844, 9.147, 4.885], [2.902, 7.656, 3.346], [5.112, 2.131, 0.46], [5.418, 5.973, 8.826], [3.827, 6.138, 5.576], [2.297, 9.723, 6.56], [9.12, 2.387, 8.684], [3.595, 3.906, 6.668], [0.192, 6.266, 9.752], [7.299, 1.566, 2.174], [3.583, 3.452, 4.006], [3.489, 3.863, 10.093], [8.851, 5.268, 4.473], [6.341, 10.517, 10.377], [2.47, 1.764, 7.94], [8.713, 4.694, 1.936], [7.828, 7.092, 1.599], [3.573, 9.244, 1.556], [0.859, 4.866, 0.982], [7.201, 0.404, 7.685], [5.987, 4.037, 3.309], [9.817, 1.678, 0.796], [8.211, 7.616, 4.039], [2.519, 2.659, 1.884], [0.178, 6.169, 3.038], [2.327, 8.885, 9.351], [0.097, 3.094, 2.764], [8.841, 10.254, 9.668], [6.451, 9.535, 2.04], [1.136, 4.33, 4.919], [10.236, 0.431, 6.97], [5.361, 7.89, 0.041], [7.071, 8.724, 6.341], [1.419, 6.905, 5.774]], "Ta": [[6.742, 4.633, 9.837], [2.121, 5.145, 6.484], [10.443, 2.548, 4.567], [8.73, 2.757, 1.839], [2.561, 10.532, 8.335], [1.746, 9.05, 2.402]], "Zr": [[1.283, 1.673, 0.605], [4.199, 2.316, 9.196], [6.624, 1.84, 4.094], [1.752, 4.92, 9.757], [8.779, 9.662, 7.474], [3.198, 8.02, 5.349], [5.642, 10.26, 6.594], [7.731, 1.363, 9.558], [0.268, 2.216, 7.958], [0.508, 10.242, 5.275], [4.966, 4.408, 5.247], [6.349, 6.983, 7.252], [4.503, 3.511, 1.849], [0.233, 9.184, 10.138], [9.923, 6.292, 1.085], [4.947, 0.178, 1.121], [1.584, 4.658, 2.846], [3.879, 7.381, 9.216], [9.271, 6.647, 8.62], [7.315, 8.666, 0.202], [8.208, 4.434, 6.147], [4.234, 7.122, 1.708], [3.26, 1.487, 4.402], [6.665, 8.845, 3.915], [10.073, 7.017, 4.84], [7.366, 5.83, 3.094]]}}, "structure_relaxed_by_dft": {"cubic_cell_side_angstrom": 10.639, "positions_angstrom": {"O": [[9.731, 3.075, 6.272], [0.924, 2.977, 9.798], [4.625, 8.208, 7.333], [8.331, 5.589, 10.211], [9.28, 8.029, 0.042], [0.979, 4.273, 7.715], [9.719, 8.856, 5.809], [0.538, 8.653, 3.856], [2.28, 10.438, 3.787], [6.563, 3.202, 5.755], [0.876, 7.893, 1.148], [3.024, 6.485, 0.092], [7.02, 0.047, 4.776], [0.827, 0.388, 9.259], [0.958, 10.384, 1.236], [5.664, 7.024, 3.177], [5.722, 5.014, 0.768], [8.502, 2.728, 3.928], [2.646, 6.105, 8.144], [7.567, 5.254, 7.944], [4.453, 0.178, 8.21], [10.088, 0.759, 4.063], [4.777, 1.237, 5.571], [7.569, 7.945, 8.671], [1.385, 1.725, 5.39], [4.781, 1.359, 2.898], [3.152, 0.793, 10.324], [6.124, 3.012, 8.825], [3.455, 5.261, 2.27], [10.25, 8.453, 8.303], [7.653, 3.124, 0.162], [9.499, 6.156, 6.684], [6.523, 5.816, 5.56], [4.833, 9.134, 4.879], [2.912, 7.642, 3.333], [5.109, 2.116, 0.433], [5.401, 5.968, 8.821], [3.839, 6.135, 5.573], [2.291, 9.721, 6.544], [9.1, 2.408, 8.666], [3.605, 3.889, 6.655], [0.198, 6.261, 9.739], [7.265, 1.544, 2.153], [3.572, 3.461, 3.993], [3.487, 3.863, 10.075], [8.861, 5.212, 4.476], [6.344, 10.496, 10.362], [2.455, 1.773, 7.922], [8.714, 4.676, 1.941], [7.829, 7.093, 1.622], [3.574, 9.223, 1.546], [0.859, 4.86, 0.985], [7.19, 0.406, 7.675], [5.987, 4.024, 3.297], [9.788, 1.664, 0.779], [8.211, 7.576, 4.056], [2.521, 2.657, 1.872], [0.183, 6.165, 3.044], [2.306, 8.869, 9.335], [0.104, 3.089, 2.744], [8.849, 10.247, 9.641], [6.441, 9.506, 2.042], [1.132, 4.319, 4.915], [10.213, 0.43, 6.958], [5.35, 7.885, 0.037], [7.053, 8.702, 6.318], [1.427, 6.881, 5.784]], "Ta": [[6.714, 4.643, 9.818], [2.13, 5.136, 6.482], [10.426, 2.557, 4.549], [8.703, 2.746, 1.821], [2.552, 10.523, 8.339], [1.754, 9.044, 2.4]], "Zr": [[1.281, 1.67, 0.597], [4.197, 2.317, 9.163], [6.607, 1.829, 4.082], [1.748, 4.919, 9.746], [8.765, 9.645, 7.454], [3.186, 8.017, 5.337], [5.625, 10.256, 6.589], [7.725, 1.361, 9.545], [0.266, 2.225, 7.933], [0.503, 10.235, 5.267], [4.966, 4.412, 5.223], [6.332, 6.98, 7.237], [4.496, 3.502, 1.828], [0.223, 9.168, 10.122], [9.92, 6.293, 1.094], [4.951, 0.171, 1.13], [1.584, 4.654, 2.845], [3.867, 7.383, 9.214], [9.25, 6.637, 8.628], [7.302, 8.648, 0.202], [8.196, 4.422, 6.165], [4.248, 7.089, 1.711], [3.237, 1.5, 4.396], [6.666, 8.817, 3.921], [10.063, 6.996, 4.851], [7.372, 5.805, 3.105]]}}, "run_times": ["melt and quench on the learned potential PET-MAD-S 1.6 (with VASP's single points, to correct its pressure), 6 runs (99 atoms): 3,419 to 7,706 s each on 4 vCPUs (AMD EPYC, Intel Xeon).", "r²SCAN+rVV10 relaxation in VASP, 6 runs (99 atoms): 344 to 1,109 s each on 16 vCPUs (AMD EPYC, Intel Xeon).", "r²SCAN response to a field in VASP, 4 runs (99 atoms): 1,008 to 2,442 s each on 16 vCPUs (AMD EPYC, Intel Xeon).", "r²SCAN+rVV10 force constants in VASP, 4 runs (99 atoms): 473 to 808 s each on 16 vCPUs (AMD EPYC, Intel Xeon).", "r²SCAN+rVV10 elastic constants in VASP, 6 runs (99 atoms): 885 to 1,201 s each on 16 vCPUs (AMD EPYC, Intel Xeon).", "HSE06 levels in VASP, 4 runs (99 atoms): 168 to 422 s each on 16 vCPUs (AMD EPYC, Intel Xeon).", "r²SCAN optical spectrum in VASP, 4 runs (99 atoms): 597 to 1,136 s each on 16 vCPUs (AMD EPYC, Intel Xeon)."]}